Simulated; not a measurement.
{"formula": "Cs2HgSn3Se8", "space_group": "P2_12_12_1", "property": "the gap and the moments in a hybrid functional", "method": {"name": "a hybrid functional, starting from the crystal as relaxed in r²SCAN+rVV10", "program": "dft", "settings": {"hybrid": "B3LYP"}, "run_in": "B3LYP", "as_run": ["The DFT code calculated the crystal as relaxed in r²SCAN+rVV10, with no atom moved, in B3LYP, which has 20% exact exchange at every range, with parameters fitted to molecules."], "in_general": "Bands and any moments are made self-consistent in the hybrid from the ground state's magnetic order, with atoms held and without spin–orbit coupling. The less a crystal screens, the more exact exchange it needs. In our tests against 125 nonmagnetic solids' measured gaps, HSE06 was mostly nearer where PBE0 gave under 5 eV, which averaged 0.5 too wide. PBE0 was nearer above. Beyond 6.5 eV both fell short. The DFT code gives the levels and the moments, and our own scripts find the band edges among them."}, "notes": ["The DFT code calculated the crystal as relaxed in r²SCAN+rVV10, with no atom moved, in B3LYP, which has 20% exact exchange at every range, with parameters fitted to molecules."], "structure": {"cell": {"a": 7.962, "b": 12.639, "c": 18.569}, "sites": [["Cs", "4a", 0.2394, 0.1851, 0.1577], ["Cs", "4a", 0.2493, 0.119, 0.5487], ["Hg", "4a", 0.016, 0.9972, 0.3464], ["Sn", "4a", 0.0091, 0.4787, 0.6537], ["Sn", "4a", 0.2329, 0.4245, 0.9843], ["Sn", "4a", 0.2396, 0.4425, 0.3237], ["Se", "4a", 0.0068, 0.117, 0.9494], ["Se", "4a", 0.0144, 0.1077, 0.7379], ["Se", "4a", 0.0263, 0.8744, 0.2286], ["Se", "4a", 0.0357, 0.8666, 0.4594], ["Se", "4a", 0.2359, 0.6347, 0.1593], ["Se", "4a", 0.2347, 0.6236, 0.955], ["Se", "4a", 0.2393, 0.8584, 0.8509], ["Se", "4a", 0.2428, 0.6419, 0.354]], "relaxed_in": "r²SCAN+rVV10", "starting_structure": "a measured one from the Crystallography Open Database"}, "values": {"band_gap_by_B3LYP_in_eV": 2.16}, "notes_on_the_results": {"notes": ["Band gap (B3LYP): 2.16 eV, direct, at Γ. r²SCAN+rVV10's own gap is 1.40 eV, and direct."]}, "run_times": {"this_calculation": ["B3LYP single point with band energies (56 atoms, 4 k-points, bands at 1 k-point): 2.2 min on 32 vCPUs (AMD EPYC)."]}}